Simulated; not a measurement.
{"material": "amorphous SiO₂/largely crystalline HfO₂ with an oxide layer of 50% La and 50% W, at 10.9×10¹⁴ cations/cm²", "family": "thinner and thicker dipole layers between amorphous silica and largely crystalline hafnia", "design": {"dopant": "W", "codopant": "La", "share": 50, "cations": 12}, "added_cations_1e14_per_cm2": {"La": 5.44, "W": 5.44}, "method": "Learned potentials made this structure. NEP89 quenched the two films, and PET-MAD relaxed them, and then, with every mass set to 25 u, melted the middle of the stack at 5000 K, held it at 3200 K for 4.5 ps, cooled it to 1400 K in 9 ps and then to 100 K, and relaxed it. r²SCAN at 500 eV (PAW, Γ point, dipole correction) then relaxed it for up to 12 steps, towards 0.12 eV/Å. Atoms tagged 0 stayed where the potentials put them, and those tagged 2 moved as one body. The undoped stacks' and crystalline oxides' values were calculated beforehand in the DFT code, with the same PAW files. A threshold shift is the vacuum step of a blank, which is the same stack with a layer of HfO₂, less this stack's. The blank's layer has as many cations as this one. What HSE06 adds to the blank is taken from a blank with eight. No cell was tested for whether bonds still join the silica to the hafnia.", "check_against_measurements": "At this dose the method failed its check. With La, Al and Y, mean shifts from the blank were 0.37 V off, where predicting no shift gives 0.29, though the three came out in the measured order. From the stack with no layer, which wasn't the check's zero, they were 0.20 V off. The measured values were interpolated or scaled from other doses, and the other elements and quantities are unchecked at this one. Measured with La alone, in other stacks: −55 mV for each 10¹⁴/cm² (Suarez-Segovia et al., IEEE Electron Device Letters), and −0.35 V from a cap of unknown dose (Sato et al., VLSI Symposium 2008). No measured shift was compared for W.", "limits": "There is no silicon channel, gate metal or fixed charge, and the layer was put at the interface by hand. The potentials have no explicit long-range electrostatics. PET-MAD's energies favour large dipoles more than r²SCAN's do, so it probably exaggerates differences between layers. The slab's free faces can set its gap. The melt's height is fixed by an assumed volume for each oxide, which the added thickness mostly repeats.", "note": "This is one small glass. Its step scatters from glass to glass by 0.6 to 1.2 V, depending on the layer, so only the mean of many is a prediction. A state's shares are as the DFT code divides it among the atoms, and another division would give other shares.", "zero_of_the_shifts": "The blank only adds HfO₂ to HfO₂, which should shift nothing, yet its vacuum step lies 0.41 ± 0.05 V from that of the stack with no layer, for an unknown cause. So the zero of these shifts is unsure by about that much, and those from the blank were mostly more negative than the measured ones.", "threshold_shift_of_all_cells_V": {"mean": -0.725, "standard_error": 0.071, "cells": 125, "mean_from_the_stack_with_no_layer": -0.318}, "r2SCAN": {"vacuum_step_hafnia_less_silica_eV": -0.611, "slab_gap_eV": 3.372, "highest_filled_state_shares": {"Si": 0.0, "O": 0.95, "Hf": 0.05, "La": 0.0, "W": 0.0}, "lowest_empty_state_shares": {"Si": 0.01, "O": 0.39, "Hf": 0.01, "La": 0.07, "W": 0.52}, "threshold_shift_V": -1.002, "largest_force_left_eV_per_angstrom": 0.12, "dopants": {"La": {"effective_coordination_number": 5.57, "oxygen_bond_angstrom": 2.408, "share_of_its_oxygens_on_Si": 0.1, "share_of_its_oxygens_on_Hf": 0.48}, "W": {"effective_coordination_number": 4.41, "oxygen_bond_angstrom": 1.824, "share_of_its_oxygens_on_Si": 0.11, "share_of_its_oxygens_on_Hf": 0.39}}, "Si_O_Si_bridges": 45, "oxygens_on_one_Si": 6, "O_O_bonds": 0}, "structure_from_the_learned_potentials": {"cell_angstrom": [10.5, 10.5, 32.0], "elements": "Si O Si O O Si Si O Si O O O O Si O Si O O O O Si O Si O O Si Si Si O O O O Si O O Si O O O Si O O O Si O Si O O O O O O O Si Si O O O O O O O Si Si Si O Si O O Si O O Hf Hf Hf Hf Hf O O O Hf Hf O Hf Hf O O O O O O Hf O O O O O O Hf Hf O Hf O O O O O O Hf O O O Hf O Hf O Hf Hf O O O O O Hf O Hf O O O O O Hf Hf O Hf Hf O O O O O O O O O O O O O La La O O La O O O La O O O O W O W O La W W O O O O W O O O O La O O W O", "tags": "111100101001000000000101111000010101001010100010101100110001111111110011222122222111221121121212111112121112121222121121221212121221122121112122111111111111111111111111111111111111111", "positions_angstrom": [[6.949, 4.727, 9.137], [6.858, 2.375, 14.617], [3.238, 1.136, 10.908], [9.145, 10.291, 12.622], [0.617, 8.298, 5.782], [5.634, 7.336, 8.463], [6.888, 2.207, 13.006], [6.863, 6.361, 8.913], [0.073, 0.141, 11.855], [8.092, 10.269, 7.859], [0.619, 5.64, 5.918], [4.99, 8.112, 9.722], [3.835, 1.949, 5.292], [0.667, 4.243, 6.748], [4.625, 6.351, 7.637], [8.202, 0.136, 6.264], [4.425, 3.103, 7.534], [7.179, 9.641, 5.452], [0.771, 4.534, 8.347], [8.822, 2.155, 8.493], [4.677, 1.736, 8.372], [5.658, 4.073, 9.929], [8.435, 2.931, 7.126], [2.433, 8.802, 9.632], [5.717, 3.14, 12.402], [2.908, 6.055, 11.568], [4.65, 3.465, 11.195], [1.352, 7.004, 6.378], [7.817, 1.752, 6.141], [5.42, 7.312, 5.291], [9.778, 3.491, 6.426], [0.075, 9.79, 10.457], [3.579, 0.453, 5.935], [0.043, 1.738, 11.536], [2.006, 3.444, 6.316], [3.75, 8.69, 10.57], [9.753, 10.49, 5.784], [1.272, 7.04, 8.012], [3.518, 7.559, 11.707], [5.799, 8.831, 5.857], [3.99, 10.202, 11.178], [2.869, 7.014, 5.83], [2.471, 6.606, 16.827], [7.788, 0.97, 8.907], [6.238, 1.427, 8.696], [0.658, 9.84, 6.28], [8.212, 4.547, 10.118], [2.009, 0.063, 5.726], [10.137, 6.314, 10.025], [0.725, 9.852, 7.889], [7.879, 0.354, 10.395], [8.235, 2.722, 12.318], [3.978, 0.544, 7.513], [3.627, 3.347, 6.138], [9.198, 5.437, 11.033], [2.007, 0.829, 9.889], [5.976, 8.555, 7.45], [4.214, 4.76, 5.539], [7.401, 4.099, 7.649], [1.876, 6.015, 12.846], [4.95, 5.215, 17.433], [4.183, 2.074, 9.878], [9.863, 2.886, 12.433], [0.939, 5.941, 9.148], [7.69, 10.19, 11.854], [3.988, 4.88, 11.687], [1.291, 9.926, 9.397], [10.167, 4.37, 11.819], [4.566, 9.791, 5.374], [4.319, 6.324, 6.034], [3.39, 2.377, 11.938], [2.186, 5.835, 10.159], [6.814, 4.358, 25.177], [9.402, 2.605, 26.276], [4.152, 9.607, 26.269], [7.799, 7.644, 21.113], [9.404, 9.605, 26.273], [8.255, 0.858, 26.701], [5.405, 6.106, 24.693], [2.684, 6.107, 24.888], [1.568, 4.358, 25.18], [5.252, 6.287, 22.686], [3.52, 7.657, 19.45], [0.058, 2.599, 22.564], [9.401, 6.104, 26.275], [5.446, 4.361, 26.652], [7.432, 4.817, 16.521], [1.328, 4.381, 22.939], [0.195, 7.86, 26.642], [9.07, 8.709, 19.786], [6.577, 7.898, 23.016], [1.568, 7.858, 25.172], [7.294, 2.226, 17.565], [8.254, 4.358, 26.704], [4.28, 10.194, 17.42], [0.195, 4.353, 26.65], [9.194, 7.736, 22.626], [1.762, 0.718, 16.358], [5.314, 9.108, 19.108], [5.381, 9.747, 22.488], [4.064, 0.813, 22.776], [6.817, 7.853, 25.174], [4.132, 8.101, 22.456], [2.681, 2.61, 24.892], [3.605, 5.744, 21.772], [6.721, 9.477, 20.963], [9.214, 4.183, 22.543], [0.157, 2.6, 24.694], [5.399, 2.481, 22.575], [7.936, 6.104, 24.882], [2.748, 1.444, 19.034], [5.402, 2.616, 24.693], [6.818, 0.858, 25.174], [2.681, 9.609, 24.881], [2.351, 4.348, 21.031], [5.444, 0.859, 26.641], [2.736, 0.969, 21.246], [2.51, 7.685, 21.359], [8.255, 7.851, 26.701], [6.516, 6.01, 21.234], [7.93, 2.61, 24.887], [3.005, 7.862, 26.699], [1.387, 0.999, 22.99], [4.152, 2.609, 26.278], [3.775, 2.936, 21.428], [1.566, 0.858, 25.174], [1.329, 7.676, 23.012], [3.004, 0.856, 26.7], [8.881, 3.216, 19.649], [0.154, 9.609, 24.688], [5.445, 7.858, 26.645], [6.76, 6.524, 17.702], [7.747, 4.412, 21.118], [3.004, 4.361, 26.709], [4.153, 6.108, 26.278], [10.35, 6.055, 22.47], [5.404, 9.604, 24.686], [4.393, 10.259, 20.528], [9.314, 1.218, 21.912], [6.298, 4.336, 23.035], [0.16, 6.103, 24.695], [6.543, 7.53, 19.4], [0.195, 0.853, 26.648], [7.928, 9.605, 24.892], [6.732, 8.726, 14.549], [6.577, 2.724, 20.954], [5.036, 7.658, 17.465], [0.375, 8.784, 17.367], [9.736, 3.768, 16.98], [10.357, 9.676, 22.342], [6.679, 0.183, 16.015], [9.215, 7.652, 14.305], [6.817, 10.086, 18.243], [9.185, 4.768, 14.822], [4.137, 2.359, 16.53], [2.128, 8.164, 14.704], [8.453, 6.303, 12.152], [0.339, 9.768, 14.97], [1.21, 10.27, 12.894], [6.604, 0.864, 23.038], [9.533, 0.423, 18.541], [7.259, 8.64, 11.959], [3.627, 6.34, 18.086], [1.191, 6.138, 20.924], [3.166, 1.095, 17.353], [1.256, 2.602, 20.932], [7.848, 0.934, 20.082], [2.152, 6.412, 14.645], [7.625, 7.54, 13.54], [10.185, 2.914, 13.996], [8.817, 10.048, 16.201], [8.266, 7.701, 17.299], [2.906, 5.022, 19.113], [8.275, 3.644, 17.962], [7.355, 4.999, 18.976], [9.032, 6.007, 20.838], [6.65, 0.624, 12.698], [0.7, 5.671, 15.307], [5.391, 4.117, 15.35], [6.875, 6.03, 14.206], [1.828, 9.591, 21.031], [9.293, 9.235, 17.948], [3.738, 5.596, 14.761]]}, "structure_after_r2SCAN": {"cell_angstrom": [10.5, 10.5, 32.0], "elements": "Si O Si O O Si Si O Si O O O O Si O Si O O O O Si O Si O O Si Si Si O O O O Si O O Si O O O Si O O O Si O Si O O O O O O O Si Si O O O O O O O Si Si Si O Si O O Si O O Hf Hf Hf Hf Hf O O O Hf Hf O Hf Hf O O O O O O Hf O O O O O O Hf Hf O Hf O O O O O O Hf O O O Hf O Hf O Hf Hf O O O O O Hf O Hf O O O O O Hf Hf O Hf Hf O O O O O O O O O O O O O La La O O La O O O La O O O O W O W O La W W O O O O W O O O O La O O W O", "tags": "111100101001000000000101111000010101001010100010101100110001111111110011222122222111221121121212111112121112121222121121221212121221122121112122111111111111111111111111111111111111111", "positions_angstrom": [[6.956, 4.726, 9.138], [7.033, 2.529, 14.563], [3.228, 1.112, 10.932], [9.27, 10.393, 12.598], [0.617, 8.298, 5.782], [5.634, 7.336, 8.463], [6.963, 2.28, 12.97], [6.863, 6.361, 8.913], [0.146, 0.257, 11.744], [8.092, 10.269, 7.859], [0.619, 5.64, 5.918], [5.009, 8.108, 9.727], [3.835, 1.949, 5.292], [0.667, 4.243, 6.748], [4.625, 6.351, 7.637], [8.202, 0.136, 6.264], [4.425, 3.103, 7.534], [7.179, 9.641, 5.452], [0.771, 4.534, 8.347], [8.822, 2.155, 8.493], [4.677, 1.736, 8.372], [5.68, 4.047, 9.914], [8.435, 2.931, 7.126], [2.462, 8.79, 9.609], [5.727, 3.136, 12.391], [2.911, 6.039, 11.577], [4.655, 3.443, 11.181], [1.352, 7.004, 6.378], [7.817, 1.752, 6.141], [5.42, 7.312, 5.291], [9.778, 3.491, 6.426], [0.099, 9.787, 10.429], [3.579, 0.453, 5.935], [0.009, 1.823, 11.313], [2.006, 3.444, 6.316], [3.764, 8.681, 10.571], [9.753, 10.49, 5.784], [1.272, 7.04, 8.012], [3.521, 7.547, 11.697], [5.799, 8.831, 5.857], [4.013, 10.189, 11.174], [2.869, 7.014, 5.83], [2.801, 6.94, 16.702], [7.788, 0.97, 8.907], [6.238, 1.427, 8.696], [0.658, 9.84, 6.28], [8.239, 4.562, 10.088], [2.009, 0.063, 5.726], [10.132, 6.36, 9.97], [0.725, 9.852, 7.889], [7.9, 0.388, 10.398], [8.26, 2.785, 12.196], [3.978, 0.544, 7.513], [3.627, 3.347, 6.138], [9.208, 5.487, 10.982], [2.039, 0.818, 9.852], [5.976, 8.555, 7.45], [4.214, 4.76, 5.539], [7.401, 4.099, 7.649], [1.927, 5.988, 12.882], [5.263, 5.475, 17.307], [4.194, 2.051, 9.887], [9.884, 2.924, 12.304], [0.946, 5.943, 9.145], [7.791, 10.254, 11.877], [4.002, 4.869, 11.635], [1.32, 9.913, 9.381], [10.189, 4.446, 11.793], [4.566, 9.791, 5.374], [4.319, 6.324, 6.034], [3.386, 2.374, 11.928], [2.168, 5.829, 10.175], [7.092, 4.585, 25.028], [9.68, 2.832, 26.126], [4.429, 9.834, 26.119], [8.086, 7.864, 21.01], [9.682, 9.832, 26.124], [8.533, 1.086, 26.552], [5.683, 6.333, 24.543], [2.962, 6.334, 24.739], [1.846, 4.585, 25.03], [5.536, 6.513, 22.542], [3.899, 7.912, 19.342], [0.344, 2.826, 22.415], [9.679, 6.331, 26.126], [5.723, 4.588, 26.503], [7.769, 4.963, 16.424], [1.621, 4.613, 22.787], [0.473, 8.087, 26.492], [9.365, 9.022, 19.741], [6.864, 8.119, 22.877], [1.846, 8.085, 25.023], [7.465, 2.391, 17.538], [8.532, 4.585, 26.554], [4.692, 10.486, 17.354], [0.472, 4.58, 26.5], [9.492, 7.958, 22.506], [2.154, 0.877, 16.213], [5.666, 9.315, 19.011], [5.634, 9.985, 22.352], [4.33, 1.047, 22.645], [7.095, 8.08, 25.024], [4.422, 8.325, 22.307], [2.959, 2.837, 24.742], [3.881, 5.97, 21.642], [6.949, 9.656, 20.814], [9.508, 4.411, 22.39], [0.434, 2.827, 24.544], [5.674, 2.716, 22.425], [8.213, 6.331, 24.732], [3.028, 1.709, 18.908], [5.68, 2.843, 24.543], [7.096, 1.085, 25.024], [2.959, 9.836, 24.731], [2.634, 4.581, 20.878], [5.722, 1.086, 26.491], [3.025, 1.212, 21.097], [2.804, 7.899, 21.216], [8.533, 8.078, 26.552], [6.788, 6.233, 21.092], [8.208, 2.837, 24.738], [3.282, 8.089, 26.55], [1.675, 1.237, 22.834], [4.43, 2.836, 26.129], [4.054, 3.173, 21.285], [1.843, 1.085, 25.025], [1.628, 7.897, 22.859], [3.282, 1.083, 26.55], [9.168, 3.404, 19.548], [0.431, 9.836, 24.539], [5.723, 8.085, 26.495], [7.126, 6.742, 17.579], [8.026, 4.64, 20.972], [3.282, 4.588, 26.56], [4.431, 6.335, 26.128], [10.639, 6.278, 22.324], [5.682, 9.831, 24.536], [4.708, 10.549, 20.375], [9.608, 1.432, 21.791], [6.584, 4.562, 22.892], [0.438, 6.33, 24.546], [6.909, 7.726, 19.263], [0.473, 1.08, 26.498], [8.205, 9.832, 24.742], [7.014, 8.822, 14.57], [6.84, 2.962, 20.81], [5.406, 7.906, 17.339], [0.656, 9.093, 17.306], [9.98, 3.739, 16.843], [10.677, 9.891, 22.179], [6.941, 0.348, 15.925], [9.457, 7.675, 14.19], [7.237, 10.196, 18.121], [9.522, 4.833, 14.747], [4.408, 2.632, 16.432], [2.146, 8.296, 14.532], [8.47, 6.372, 12.069], [0.61, 10.094, 14.899], [1.392, 10.54, 12.701], [6.879, 1.088, 22.866], [9.773, 0.714, 18.405], [7.378, 8.709, 11.961], [3.964, 6.614, 17.96], [1.47, 6.37, 20.766], [3.504, 1.334, 17.252], [1.532, 2.849, 20.777], [8.11, 1.144, 20.015], [2.349, 6.552, 14.633], [7.826, 7.615, 13.525], [10.266, 2.849, 13.852], [9.106, 10.262, 16.069], [8.645, 7.898, 17.21], [3.213, 5.313, 18.969], [8.53, 3.77, 17.858], [7.673, 5.19, 18.847], [9.312, 6.241, 20.705], [6.762, 0.674, 12.755], [1.042, 5.643, 15.399], [5.649, 4.355, 15.249], [7.089, 6.109, 14.216], [2.147, 9.812, 20.882], [9.556, 9.504, 17.875], [4.003, 5.886, 14.617]]}, "run_times": ["melt and quench of 2 cells with the learned potential PET-MAD, 64 runs (183 atoms): 2,870 to 6,989 s each on 4 vCPUs (AMD EPYC, Intel Xeon).", "r²SCAN relaxation, 127 runs (183 atoms): 169 to 1,057 s each on 16 vCPUs (AMD EPYC, Intel Xeon).", "HSE06 single point, 3 runs (183 atoms): 567 to 1,254 s each on 16 vCPUs (AMD EPYC, Intel Xeon)."]}